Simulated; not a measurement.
{"film": "densified amorphous SiO₂", "guest": "W", "charge": "+1", "method": "Plane-wave PAW DFT in our DFT code, at Γ, in fixed periodic cells with one added atom of the guest. Many starts were proposed by a learned potential, and r²SCAN found every structure here, with a cutoff of 330 eV, coarse grids and a held total spin. Energies are single points at those structures, with a free spin and the program's search for lower electronic states, in r²SCAN, r²SCAN+rVV10 and PBEsol at 570 eV, and in HSE06 and DD-PBE0 at 510 eV. (The cutoffs are smooth, and the program's warnings quote their upper ends, 10% higher.) Another method may prefer another site, spin or path than r²SCAN's. DD-PBE0 is PBE0 with 1/ε∞ of exact exchange, here 0.43. A full shell with a wide gap was tested for a magnetic state only in r²SCAN. There is no spin–orbit coupling, and no thermal or zero-point term. A cell's highest filled and lowest empty Kohn–Sham levels are given where they lie at the guest, shifted for its images, which can put them outside the gap.", "cells": "The film is modelled by 5 periodic cells, with no surface, which were chosen from 12 for a low energy and a wide gap. Each was built from chosen groups, with no dangling bond, by Wooten, Winer and Weaire's bond switching on our own rough springs, at a chosen 2.7 g/cm³, so its chemistry is assumed, and a deposited film has more defects. The learned potential PET-MAD-S 1.6 then relaxed each, with or without a brief anneal, and kept whichever of 40 or more local disturbances lowered it, and r²SCAN+rVV10 relaxed it to zero stress. This record uses 2 of them.", "check_against_measurements": "This film and charge haven't been checked. In the method's main check, which it missed, singly charged ions' barriers in SiO₂ and As₂Se₃ were about a quarter too low. Six looser comparisons were from 56% too low to 31% too high, and four disputed or doubtful measurements were missed by factors of 2 to 9.", "known_errors": "Cells' barriers scatter by a median 21% of their mean. A missed chain leaves a barrier too high, and a missed site too low. Searched twice as hard from another seed, 11 barriers under 2.8 eV moved by a mean of 7% (37% at worst). Higher ones are usually too high: 11 moved by a mean of 12% (39% at worst), mostly downwards. The RPA, at r²SCAN's structures, differed from 113 full shells' barriers by a mean of 4%, and VASP's r²SCAN from 14 barriers by 1%. In cells four times as large, 9 barriers at charge +1 moved by a mean of 1.4%, and 3 other saddles weren't found again. Real films have rarer and deeper traps, and other defects, than a few small cells do.", "film_alone": {"atoms_in_a_cell": {"Si": 40, "O": 80}, "density_g_per_cm3": 2.57, "r²SCAN_permittivity_at_Γ_as_a_median_of_three_cells": {"static": 4.32, "optical": 2.33}, "gap_at_Γ_eV": {"r²SCAN": 6.37, "r²SCAN+rVV10": 6.26, "PBEsol": 5.62, "HSE06": 7.54, "DD-PBE0": 10.23}}, "definitions": "A cell's barrier is the highest top on the lowest chain of hops found that takes the guest from its lowest site to a site at least 10 Å away, and counts from the lowest site. The search, in r²SCAN, pulled the guest from the low sites in many directions, ran elastic bands between some of them, converged the saddles that mattered, and relaxed to both sides of each. The other methods were run only at the first site and r²SCAN's one or two highest tops, so they can miss their own highest. It's that atom's own barrier, with no field and no other defect. The charge is the whole cell's, and the barrier has no correction for its images. The film's strain energy is that of its atoms as they stand, with the guest taken away, over the untouched film. Its lasting change compares the last site with the first, each emptied and relaxed. Two of the film's atoms count as bonded up to 0.33 Å over their covalent radii's sum, unless both are Si, Ge, B or P and they share two or more N, O or C neighbours. A bond is listed as broken or made only if their distance also changes by over 0.5 Å, and a metal's contacts with metals, Si or Ge aren't listed.", "this_charge's_mean_energy_over_the_stablest_at_mid-gap_eV": {"r²SCAN": 0.0, "HSE06": 0.0}, "mean_barrier_eV": {"r²SCAN": 2.37, "r²SCAN+rVV10": 2.35, "PBEsol": 2.41, "HSE06": 2.35, "DD-PBE0": 2.22}, "methods_spread_percent_of_r²SCAN's": 8, "methods_agree_on_the_cells'_order": true, "rates": {"about": "log₁₀ of the rate a second of such a move, from each method's mean barrier, with an assumed prefactor of 10¹³ a second, no field, and the film and the charge unchanged. An error of 0.2 eV is 1.5 powers of ten at 400 °C.", "100 °C": {"r²SCAN": -19.0, "r²SCAN+rVV10": -18.7, "PBEsol": -19.5, "HSE06": -18.7, "DD-PBE0": -17.0, "r²SCAN's_slowest_and_fastest_cells": [-22.4, -15.7]}, "400 °C": {"r²SCAN": -4.7, "r²SCAN+rVV10": -4.6, "PBEsol": -5.0, "HSE06": -4.6, "DD-PBE0": -3.6, "r²SCAN's_slowest_and_fastest_cells": [-6.6, -2.9]}}, "by_cell": {"cell 1": {"search": "10 paths that a learned potential proposed, 420 pulls (29 of them drawing together atoms of the film that had lost a bond) and 23 bands met 197 sites and 48 converged saddles, in 14,146 force calls, of which the last 3,981 gained little or nothing.", "barrier_eV": {"r²SCAN": 2.62, "r²SCAN+rVV10": 2.61, "PBEsol": 2.39, "HSE06": 2.66, "DD-PBE0": 2.81}, "r²SCAN": {"lowest_site": {"film's_bonds_changed": {"broken": {"Si–O": 1}}, "neighbours_Å": "O 1.87, O 2.17, O 2.32, Si 2.46, O 2.49", "guest's_Bader_charge_e": 1.48, "cell's_moment_μB": 3.0, "guest's_Hirshfeld_moment_μB": 2.4, "highest_filled_level": {"over_the_film's_valence_edge_eV": 1.84, "share_on_the_guest": 0.66}, "lowest_empty_level": {"over_the_film's_valence_edge_eV": 4.02, "share_on_the_guest": 0.69}, "film's_strain_energy_eV": 6.14, "atoms_within_3.6_Å_of_the_guest_xyz": "O -0.26 0.05 -1.85; O 0.95 1.71 0.92; O -2.26 0.48 0.28; Si 2.26 -0.96 0.24; O -1.03 -0.56 2.20; O -1.02 2.69 -0.42; Si -2.58 -0.33 1.68; Si 0.49 3.07 0.00; Si 0.92 -0.12 -2.98; O 2.81 -0.06 1.57; Si -2.48 2.09 -0.09; Si 2.43 1.48 1.77; O 2.23 -2.53 0.65; O -1.20 -3.30 0.37; O 2.03 1.02 -2.76; O 1.46 -1.64 -2.85"}, "highest_top": {"distance_from_the_lowest_site_Å": 9.8, "film's_bonds_changed_since_then": {"broken": {"Si–O": 2}, "made": {"Si–O": 2}}, "neighbours_Å": "O 1.88, O 1.92, Si 2.39, O 2.60, O 2.81", "guest's_Bader_charge_e": 1.49, "cell's_moment_μB": 3.0, "guest's_Hirshfeld_moment_μB": 2.29, "highest_filled_level": {"over_the_film's_valence_edge_eV": 2.52, "share_on_the_guest": 0.47}, "lowest_empty_level": {"over_the_film's_valence_edge_eV": 3.46, "share_on_the_guest": 0.66}, "film's_strain_energy_eV": 10.4, "atoms_within_3.6_Å_of_the_guest_xyz": "O -0.14 -0.68 -1.75; O 0.85 -0.36 1.68; Si -1.69 1.53 0.74; O 1.96 1.63 0.52; Si 1.16 -1.67 -1.87; Si 1.66 0.99 2.01; O 2.41 -1.02 -1.04; O 0.84 -2.93 -0.92; O -1.05 2.99 0.48; O -3.16 1.41 0.10; O 0.72 1.91 2.96"}, "hops": [{"top_eV": 2.18, "neighbours_at_the_top_Å": "O 2.09, O 2.21, O 2.25, O 2.59, O 2.70", "next_site_eV": 0.4, "neighbours_there_Å": "O 1.94, O 2.20, O 2.25, Si 2.50, O 2.67, O 2.78", "guest_moves_Å": 1.8, "film's_largest_move_Å": 2.1, "lesser_sites_passed": 2}, {"top_eV": 2.32, "neighbours_at_the_top_Å": "O 2.19, O 2.21, Si 2.37, O 2.57, O 2.87", "next_site_eV": 1.27, "neighbours_there_Å": "O 1.90, O 2.23, O 2.25, Si 2.39, O 2.85", "guest_moves_Å": 3.4, "film's_largest_move_Å": 0.8, "lesser_sites_passed": 4}, {"top_eV": 2.5, "neighbours_at_the_top_Å": "O 2.15, O 2.15, O 2.27, O 2.48, O 2.77", "next_site_eV": 1.79, "neighbours_there_Å": "O 1.90, O 2.34, O 2.43, Si 2.50, O 2.54", "guest_moves_Å": 1.2, "film's_largest_move_Å": 0.9}, {"top_eV": 2.36, "neighbours_at_the_top_Å": "O 2.19, O 2.20, O 2.31, O 2.67", "next_site_eV": 1.92, "neighbours_there_Å": "O 2.16, O 2.20, O 2.25, O 2.33, Si 2.50", "guest_moves_Å": 1.1, "film's_largest_move_Å": 0.7}, {"top_eV": 2.03, "neighbours_at_the_top_Å": "O 2.09, O 2.17, O 2.69, O 2.87", "next_site_eV": 1.13, "neighbours_there_Å": "O 1.91, O 1.92, Si 2.43, O 2.50", "guest_moves_Å": 4.3, "film's_largest_move_Å": 1.4, "lesser_sites_passed": 5}, {"top_eV": 2.62, "neighbours_at_the_top_Å": "O 1.88, O 1.92, Si 2.39, O 2.60, O 2.81", "next_site_eV": 2.22, "neighbours_there_Å": "O 1.90, O 1.95, O 2.20, O 2.35, Si 2.36", "guest_moves_Å": 1.7, "film's_largest_move_Å": 0.7}], "film's_bonds_changed_at_the_end": {"broken": {"Si–O": 2}, "made": {"Si–O": 1}}, "lasting_change_in_the_film_eV": 0.0}}, "cell 2": {"search": "3 paths that a learned potential proposed, 265 pulls (25 of them drawing together atoms of the film that had lost a bond) and 5 bands met 152 sites and 22 converged saddles, in 8,413 force calls, of which the last 3,778 gained little or nothing.", "barrier_eV": {"r²SCAN": 2.13, "r²SCAN+rVV10": 2.09, "PBEsol": 2.43, "HSE06": 2.04, "DD-PBE0": 1.63}, "r²SCAN": {"lowest_site": {"film's_bonds_changed": {"broken": {"Si–O": 2}}, "neighbours_Å": "O 1.66, O 2.31, O 2.32, Si 2.52, Si 2.58", "guest's_Bader_charge_e": 1.39, "cell's_moment_μB": 1.0, "guest's_Hirshfeld_moment_μB": 0.88, "highest_filled_level": {"over_the_film's_valence_edge_eV": 0.56, "share_on_the_guest": 0.71}, "lowest_empty_level": {"over_the_film's_valence_edge_eV": 2.82, "share_on_the_guest": 0.7}, "film's_strain_energy_eV": 10.15, "atoms_within_3.6_Å_of_the_guest_xyz": "O -0.12 -1.02 -1.30; O -0.86 2.04 -0.66; O -1.56 0.89 1.46; Si 0.22 -1.74 1.81; Si 2.51 -0.52 0.25; Si -2.20 1.99 0.33; O 0.80 -0.88 3.09; O -1.29 -2.16 2.24; O 3.26 0.69 -0.52; O 2.96 -1.90 -0.49; O 3.02 -0.42 1.82; O 1.24 -2.98 1.56"}, "highest_top": {"distance_from_the_lowest_site_Å": 2.0, "film's_bonds_changed_since_then": {"made": {"Si–O": 1}}, "neighbours_Å": "O 2.03, O 2.22, O 2.27, Si 2.51", "guest's_Bader_charge_e": 1.18, "cell's_moment_μB": 3.0, "guest's_Hirshfeld_moment_μB": 2.63, "highest_filled_level": {"over_the_film's_valence_edge_eV": 1.46, "share_on_the_guest": 0.34}, "lowest_empty_level": {"over_the_film's_valence_edge_eV": 2.85, "share_on_the_guest": 0.69}, "film's_strain_energy_eV": 4.25, "atoms_within_3.6_Å_of_the_guest_xyz": "O -0.30 -1.95 -0.51; O 0.46 2.07 0.67; O -2.25 -0.21 0.22; Si 1.78 -1.51 -0.93; O -1.75 0.89 -2.18; O 2.36 -1.77 0.62; Si -2.91 0.70 -1.07; O 0.18 -2.51 1.95; Si -0.46 -3.13 0.59; O 0.05 2.85 -1.67; O -0.29 1.15 3.10; Si 0.45 2.34 2.34; O 2.85 -0.58 -1.71; Si 1.73 -2.05 2.10; Si 0.25 3.52 -0.27"}, "hops": [{"top_eV": 1.66, "neighbours_at_the_top_Å": "O 1.73, O 2.22, Si 2.53, O 2.69", "next_site_eV": 0.73, "neighbours_there_Å": "O 1.80, O 2.16, Si 2.52", "guest_moves_Å": 0.7, "film's_largest_move_Å": 1.6}, {"top_eV": 1.11, "top_is": "the highest point of a pull or a band, as no saddle converged", "neighbours_at_the_top_Å": "O 1.81, O 2.19, Si 2.52, O 2.53", "next_site_eV": 0.85, "neighbours_there_Å": "O 1.92, O 2.22, O 2.26, O 2.33, Si 2.49", "guest_moves_Å": 1.3, "film's_largest_move_Å": 0.4}, {"top_eV": 2.13, "neighbours_at_the_top_Å": "O 2.03, O 2.22, O 2.27, Si 2.51", "next_site_eV": 0.83, "neighbours_there_Å": "O 2.11, O 2.13", "guest_moves_Å": 2.4, "film's_largest_move_Å": 1.1, "lesser_sites_passed": 2}, {"top_eV": 1.57, "neighbours_at_the_top_Å": "O 2.24, O 2.34, O 2.70", "next_site_eV": 0.75, "neighbours_there_Å": "O 1.85, O 2.26, O 2.31, Si 2.45", "guest_moves_Å": 4.8, "film's_largest_move_Å": 1.5, "lesser_sites_passed": 5}, {"top_eV": 1.64, "top_is": "the highest point of a pull or a band, as no saddle converged", "neighbours_at_the_top_Å": "O 2.10, O 2.12, O 2.14, O 2.79", "next_site_eV": -0.02, "neighbours_there_Å": "O 1.81, O 2.09, O 2.24, Si 2.47", "guest_moves_Å": 2.0, "film's_largest_move_Å": 1.5}, {"top_eV": 0.92, "neighbours_at_the_top_Å": "O 1.84, O 2.12, O 2.43, Si 2.45", "next_site_eV": 0.56, "neighbours_there_Å": "O 1.90, O 2.14, O 2.22, O 2.40, Si 2.44", "guest_moves_Å": 1.9, "film's_largest_move_Å": 0.7}], "film's_bonds_changed_at_the_end": {"broken": {"Si–O": 1}, "made": {"Si–O": 2}}, "lasting_change_in_the_film_eV": 0.0}}}, "doubts": ["Some of these results are doubtful; see the notes after them."], "notes_on_the_results": {"doubts": ["At the highest top in cell 2, the state in r²SCAN, r²SCAN+rVV10, PBEsol, HSE06 and DD-PBE0 has a moment of about 3 μB, but the structure was found with 1.", "In cell 2 the single points put the barrier far from the search's own, so an electronic state probably differs."]}, "run_times": ["further relaxations at one charge, in r²SCAN at the searches' cutoff, in our DFT code, 2 runs (121 atoms): 178 to 207 s each on one H100.", "a stretch of the search for hops, in r²SCAN at the searches' cutoff, in our DFT code, 4 runs (121 atoms): 847 to 2,255 s each on one H100.", "searches for saddles and their ends with a learned potential, and not DFT, 4 runs (121 atoms): 642 to 901 s each on one shared H100.", "saddles from proposed paths, in r²SCAN at the searches' cutoff, in our DFT code, 2 runs (121 atoms): 302 to 591 s each on one H100.", "bands that could complete a lower chain, in r²SCAN at the searches' cutoff, in our DFT code (121 atoms): 83 s on one H100.", "single points in r²SCAN, with the search for lower states, in our DFT code, 6 runs (120 to 121 atoms): 306 to 1,039 s each on 8 vCPUs (AMD EPYC 9755).", "single points in r²SCAN, then r²SCAN+rVV10, then PBEsol, with the search for lower states, in our DFT code, 5 runs (121 atoms): 199 to 398 s each on 8 vCPUs (AMD EPYC 9755).", "single points in HSE06, then DD-PBE0, with the search for lower states, in our DFT code, 5 runs (121 atoms): 39 to 47 s each on one H100.", "relaxations of the film with the guest taken out, in r²SCAN at the searches' cutoff, in our DFT code, 2 runs (120 atoms): 332 to 507 s each on 4 vCPUs (AMD EPYC 9755)."]}